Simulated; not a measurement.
{"formula": "ZrTe2", "space_group": "C2/m", "property": "band gap", "method": {"name": "HSE06, without phonons or spin–orbit coupling, but for the values that name the coupling", "program": "dft", "known_error": "In our tests HSE06 closed several narrow gaps, of up to 0.3 eV, and an optical one of 0.75 eV. A zero can also be false where the real crystal has a lower symmetry."}, "notes": ["The calculation keeps the crystal's symmetry, so it could miss a gap that needs orbitals or charges to order, or atoms to pair."], "values": {"band_gap_eV": 0.0, "band_gap_with_spin_orbit_eV": 0.0}, "structure": {"cell": {"a": 11.3, "b": 3.903, "c": 8.472, "beta": 121.06}, "sites": [["Zr", "4i", 0.1516, 0, 0.1965], ["Te", "4i", 0.1547, 0, 0.5517], ["Te", "4i", 0.4099, 0, 0.1095]], "relaxed_in": "r²SCAN+rVV10", "starting_structure": "a calculated one from the Alexandria database"}, "ground_state": {"method": "r²SCAN+rVV10", "program": "dft", "energy_above_hull_meV_per_atom": 75, "band_gap_eV": 0.0, "band_gap_with_spin_orbit_eV": 0.0, "magnetic_order": "none"}, "notes_on_the_results": {"notes": ["When HSE06 is made self-consistent with spin–orbit coupling, there is still no gap.", "The remaining notes are on the crystal's structure and ground state.", "The crystal lies 75 meV per atom above another structure of this formula, one from the Materials Project in space group P-3m1."]}, "run_times": {"this_property": ["HSE06 single point with band energies (6 atoms, 108 k-points, bands at 7 k-points): 27 s on 16 vCPUs (AMD EPYC).", "r²SCAN+SOC single point with band energies (6 atoms, 180 k-points, with a search for the band edges over many further k-points): 24 s on 16 vCPUs (AMD EPYC).", "HSE06+SOC single point with band energies (6 atoms, 108 k-points, bands at 4 k-points): 3.1 min on 16 vCPUs (AMD EPYC).", "r²SCAN single point, 2 runs (6 atoms): 6 s (60 k-points) and 18 s (540 k-points) on 4 vCPUs (AMD EPYC).", "r²SCAN single point with band energies (6 atoms, 288 k-points, bands at 377 k-points): 11 s on 16 vCPUs (AMD EPYC).", "Together these used 68 vCPU-minutes."]}}